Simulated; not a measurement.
{"formula": "Ca3Pt3Zn", "space_group": "Cmcm", "property": "relaxed structure and formation energy", "method": {"name": "r²SCAN", "program": "our DFT code", "known_error": "On alloys and other crystals with few anions or none in our tests, it missed measured formation enthalpies by 0.05 eV per atom and volumes by 1.5% on average. Its competing phases and elements may have used any of our builds. Put on one zero, their energies agreed within 0.13 meV per atom in nine of ten, but about one magnetic run in fifty ended in another state."}, "notes": ["A learned potential took the relaxation's first steps, and DFT finished it. No distortion of lower symmetry was looked for, except any that an order of spins or orbitals brings, so the crystal may be unstable against one.", "The values with spin–orbit coupling rest on a further run, with no atom moved. All the others leave it out. In our tests on six compounds, our DFT code and VASP differed by 0.01 eV per atom on average in the coupling's effect on the formation energy.", "The hull is built from a list of measured and predicted phases of these elements, in the same method. Most of those were relaxed by a learned potential and then loosely by DFT, which in a few left the potential's cell as it was.", "In our tests the cohesive energies of 22 transition metals missed by 0.4 eV per atom on average, and a compound carries its elements' errors in proportion.", "The states at the Fermi level are averaged over about 0.1 eV.", "A label such as Ca1 counts that element's sites, in the structure's order.", "The formation energy is relative to fcc Ca, fcc Pt and hcp Zn.", "Our list of phases has no other structure of this formula, so none was compared."], "values": {"formation_energy_eV_per_atom": -0.95, "energy_above_hull_meV_per_atom": 7, "cohesive_energy_eV_per_atom": 4.49, "band_gap_eV": 0.0, "states_at_fermi_level_per_eV_per_atom": 0.34, "unenhanced_sommerfeld_coefficient_mJ_per_K2_per_mol_of_atoms": 0.8, "density_g_per_cm3": 8.44, "volume_Å3_per_atom": 21.68, "magnetic_order": "none", "formation_energy_with_spin_orbit_eV_per_atom": -0.916, "band_gap_with_spin_orbit_eV": 0.0, "states_at_fermi_level_with_spin_orbit_per_eV_per_atom": 0.35, "dimensions_of_bonding": 3, "is_polar": false, "nearest_neighbours_Å": {"Pt–Zn": 2.55, "Pt–Pt": 2.68, "Ca–Pt": 2.97}, "neighbours": {"Ca1": "7 Pt (2 at 2.99, 1 at 3.06 and 4 at 3.20 Å), 2 Zn at 3.48 Å and 6 Ca (2 at 3.55 and 4 at 3.69 Å)", "Ca2": "6 Pt (1 at 2.97, 3 at 3.02 and 2 at 3.04 Å), 3 Zn (1 at 3.35 and 2 at 3.36 Å) and 5 Ca (1 at 3.55 and 4 at 3.69 Å)", "Pt1": "2 Pt at 2.68 Å (118° apart) and 7 Ca (2 at 2.99, 4 at 3.02 and 1 at 3.06 Å)", "Pt2": "2 Zn at 2.55 Å, 2 Pt at 2.68 and 2.90 Å and 6 Ca at 2.97 to 3.20 Å", "Zn": "4 Pt at 2.55 Å and 8 Ca (2 at 3.35, 4 at 3.36 and 2 at 3.48 Å) [distorted icosahedron]"}, "lowest_mixture_of_other_formulas": [{"formula": "Ca2Pt2Zn", "space_group": "Immm", "share_of_atoms": 0.714, "formation_energy_eV_per_atom": -0.952, "structure_is_by_analogy": true}, {"formula": "CaPt", "space_group": "P6_3/mmc", "share_of_atoms": 0.286, "formation_energy_eV_per_atom": -0.971, "structure_is_by_analogy": true}], "energy_above_that_mixture_meV_per_atom": 7}, "structure": {"cell": {"a": 4.204, "b": 10.375, "c": 13.914}, "sites": [["Ca", "4c", 0, 0.0084, 0.25], ["Ca", "8f", 0, 0.2902, 0.105], ["Pt", "4c", 0, 0.7136, 0.25], ["Pt", "8f", 0, 0.4196, 0.5854], ["Zn", "4a", 0, 0, 0]], "relaxed_in": "r²SCAN", "before_relaxation": {"source": "a calculated one from the Alexandria database", "space_group": "Cmcm", "cell": {"a": 4.256, "b": 10.411, "c": 14.017}, "sites": [["Ca", "4c", 0, 0.0092, 0.25], ["Ca", "8f", 0, 0.2908, 0.1048], ["Pt", "4c", 0, 0.7158, 0.25], ["Pt", "8f", 0, 0.4187, 0.5858], ["Zn", "4a", 0, 0, 0]]}}, "notes_on_the_results": {"notes": ["The relaxed crystal is itself among the listed phases, one from Alexandria.", "No lower state came from starting with parallel spins."]}, "run_times": {"relaxation_and_ground_state": ["The learned potential PET-MAD, first guess at the structure, which DFT may not use (14 atoms): 11 s on 4 vCPUs (Intel Xeon).", "Our DFT code, r²SCAN single point, 2 runs (14 atoms): 17 s (120 k-points, light settings) and 23 s (40 k-points, spin-polarised) on 4 vCPUs (AMD EPYC).", "Our DFT code, r²SCAN single point, 3 runs (14 atoms): from 10 s (288 k-points) to 13 s (120 k-points, spin-polarised, light settings) on 16 vCPUs (AMD EPYC), summing to 33 s.", "Our DFT code, r²SCAN relaxation (14 atoms, 180 k-points, 5 steps): 17 s on 16 vCPUs (AMD EPYC).", "Our DFT code, r²SCAN single point with band energies (14 atoms, 160 k-points, bands at 147 k-points): 22 s on 16 vCPUs (AMD EPYC).", "Our DFT code, r²SCAN single point with density of states (14 atoms, 96 k-points, 768-point k-mesh for the density of states): 20 s on 16 vCPUs (AMD EPYC).", "Our DFT code, r²SCAN+SOC single point with density of states (14 atoms, 96 k-points, 768-point k-mesh for the density of states): 64 s on 16 vCPUs (AMD EPYC).", "Together these used 45 vCPU-minutes."]}}